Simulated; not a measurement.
{"formula": "Ti2CuSn", "space_group": "P4/mmm", "property": "electric field gradients and quadrupole couplings", "method": {"name": "r²SCAN", "program": "dft", "known_error": "In our tests on 74 crystals, none a known magnet or with a U, 83 quadrupole couplings lay typically 10% from the measured ones, but small ones can be far off, and in four salts with nearly degenerate d orbitals Fe's Mössbauer splittings were mostly 1.6 to 3 times too large."}, "notes": ["The gradients are for atoms at rest. Vzz is the tensor's principal value of largest size. A coupling is the size of eQVzz/h, for the isotope's tabulated quadrupole moment Q (Stone, IAEA, INDC(NDS)-0833, 2021).", "Spin–orbit coupling is left out, which can move the gradients at and beside Sn. In our tests it moved some heavy elements' by next to nothing, and Bi's in Bi₂Se₃ by over half.", "The gradients are those of the magnetic state, whose order, uneven filling of the orbitals or slight distortion can give a site a gradient or an asymmetry that the structure's symmetry forbids. Where it makes a site's atoms differ, the largest is given. An NQR line leaves out the hyperfine field of that order, which would split it.", "The remaining notes are on the crystal's structure and ground state.", "r²SCAN can give a metal moments that are too large, or that the real one lacks, and can choose the wrong order."], "caution": "Some of these results are doubtful; see the notes after them.", "values": {"sites": {"Ti": {"Vzz_1e21_V_per_m2": -2.46, "asymmetry": 0.19, "isotope": "49Ti", "quadrupole_coupling_size_MHz": 14.7, "highest_NQR_line_MHz": 3.14}, "Cu": {"Vzz_1e21_V_per_m2": -4.96, "asymmetry": 0.0, "Vzz_axis": "along c", "isotope": "63Cu", "quadrupole_coupling_size_MHz": 26.4, "highest_NQR_line_MHz": 13.2}, "Sn": {"Vzz_1e21_V_per_m2": -12.0, "asymmetry": 0.0}}}, "structure": {"cell": {"a": 3.985, "c": 4.202}, "sites": [["Ti", "2e", 0, 0.5, 0.5], ["Cu", "1a", 0, 0, 0], ["Sn", "1c", 0.5, 0.5, 0]], "relaxed_in": "r²SCAN", "starting_structure": "a calculated one from the Alexandria database"}, "ground_state": {"method": "r²SCAN", "program": "dft", "energy_above_hull_meV_per_atom": 36, "magnetic_order": "antiferromagnetic"}, "notes_on_the_results": {"notes": ["By Löwdin's projections, Cu's d orbitals hold 9.68 electrons, and dxy + dx²−y² − (dxz + dyz)/2 − dz² is +0.01, with z along the axis of Vzz. These counts move charge from anions to cations, so they compare only between sites with like neighbours, and to about 0.03 electron. A positive imbalance makes Vzz more positive, but uneven p orbitals, which aren't counted, often outweigh it.", "At Ti and Sn, a coarser mesh of k-points may change the gradient by up to a quarter, or by 0.04 × 10²¹ V/m² where it is small."]}, "run_times": {"this_property": ["r²SCAN single point with electric field gradients, 2 runs (8 atoms, spin-polarised): 21 s (1,440 k-points) and 35 s (3,072 k-points) on 16 vCPUs (AMD EPYC).", "r²SCAN single point (8 atoms, 648 k-points, spin-polarised): 31 s on 4 vCPUs (AMD EPYC).", "Together these used 17 vCPU-minutes."]}}